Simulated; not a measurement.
{"formula": "CaGaGe", "space_group": "C2/m", "property": "Bader charges", "method": {"name": "r²SCAN, with Bader's analysis of the density", "program": "our DFT code", "known_error": "In our tests on over 100 crystals, our DFT code's and VASP's mean charges of an element differed by 0.01 e in the median, and by about 0.3 e at most, in perchlorates, where our DFT code's match a calculation with all the electrons."}, "notes": ["A Bader charge is not an oxidation state: in a salt it's usually smaller, and in an alloy it also counts how the atoms share the space.", "Our own script averages the atoms' charges, and gives any maximum of the density on a bond between two like atoms of a non-metal or metalloid to those atoms.", "Electrons between the atoms, as in an electride, count as an atom's unless the density has a maximum there."], "structure": {"cell": {"a": 10.782, "b": 4.136, "c": 7.156, "beta": 125.83}, "sites": [["Ca", "4i", 0.0569, 0, 0.3162], ["Ga", "4i", 0.3482, 0, 0.9344], ["Ge", "4i", 0.3167, 0, 0.2773]], "relaxed_in": "r²SCAN", "starting_structure": "a calculated one from the Alexandria database"}, "values": {"mean_charges_e": {"Ca": 1.35, "Ga": -0.22, "Ge": -1.13}, "mean_basin_volumes_Å3": {"Ca": 14.5, "Ga": 21.5, "Ge": 28.7}}, "ground_state": {"method": "r²SCAN", "program": "our DFT code", "energy_above_hull_meV_per_atom": 75, "magnetic_order": "none"}, "notes_on_the_results": {"notes": ["The remaining notes are on the crystal's structure and ground state.", "The crystal lies 75 meV per atom above another structure of this formula, a measured one (COD 1539877) in space group P6_3/mmc."]}, "run_times": {"this_property": ["Our DFT code, r²SCAN single point with Bader charges (6 atoms, 672 k-points): 22 s on 4 vCPUs (Intel Xeon)."]}}